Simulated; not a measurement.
{"material": "amorphous SiO₂/largely crystalline HfO₂ with an oxide layer of 75% Sr and 25% Sn", "family": "dipole layers between amorphous silica and largely crystalline hafnia", "design": {"dopant": "Sr", "codopant": "Sn", "share": 25}, "added_cations_1e14_per_cm2": {"Sn": 1.81, "Sr": 5.44}, "method": "Learned potentials made this structure. NEP89 quenched the two films, and PET-MAD relaxed them, and then, with every mass set to 25 u, melted the middle of the stack at 5000 K, held it at 3200 K for 4.5 ps, cooled it to 1400 K in 9 ps and then to 100 K, and relaxed it. r²SCAN at 500 eV (PAW, Γ point, dipole correction) then relaxed it for up to 12 steps, towards 0.12 eV/Å. Atoms tagged 0 stayed where the potentials put them, and those tagged 2 moved as one body. The undoped stacks' and crystalline oxides' values were calculated beforehand in the DFT code, with the same PAW files. A threshold shift is the vacuum step of a blank, which is the same stack with a layer of HfO₂, less this stack's.", "check_against_measurements": "This method missed its check: for six elements, differences between mean shifts were 0.32 V off, where 0.25 was allowed and predicting no change gives 0.44. That supports a large change's direction, and not its size. The other quantities are unchecked. No measured shift was compared for Sn. Measured with Sr alone, in other stacks: the most negative of five caps of unknown dose (Kirsch et al., Applied Physics Letters, 2008), whose shifts were 0.25 to 0.6 V in size (Sivasubramani et al., VLSI Symposium 2007).", "limits": "There is no silicon channel, gate metal or fixed charge, and the layer was put at the interface by hand. The potentials have no explicit long-range electrostatics. PET-MAD's energies favour large dipoles more than r²SCAN's do, so it probably exaggerates differences between layers. The slab's free faces can set its gap. The melt's height is fixed by an assumed volume for each oxide, which the added thickness mostly repeats.", "note": "This is one small glass. Its step scatters from glass to glass by 0.6 to 1.2 V, depending on the layer, so only the mean of many is a prediction. A state's shares are as the DFT code divides it among the atoms, and another division would give other shares.", "zero_of_the_shifts": "The blank only adds HfO₂ to HfO₂, which should shift nothing, yet its vacuum step lies 0.26 ± 0.05 V from that of the stack with no layer, for an unknown cause. So the zero of these shifts is unsure by about that much, and those from the blank were mostly more negative than the measured ones.", "threshold_shift_of_all_cells_V": {"mean": -0.89, "standard_error": 0.088, "cells": 121, "mean_from_the_stack_with_no_layer": -0.623}, "r2SCAN": {"vacuum_step_hafnia_less_silica_eV": -1.42, "slab_gap_eV": 2.767, "highest_filled_state_shares": {"Si": 0.04, "O": 0.94, "Hf": 0.0, "Sr": 0.02, "Sn": 0.0}, "lowest_empty_state_shares": {"Si": 0.04, "O": 0.57, "Hf": 0.04, "Sr": 0.03, "Sn": 0.33}, "threshold_shift_V": -0.433, "largest_force_left_eV_per_angstrom": 0.222, "dopants": {"Sn": {"effective_coordination_number": 4.72, "oxygen_bond_angstrom": 2.016, "share_of_its_oxygens_on_Si": 0.4, "share_of_its_oxygens_on_Hf": 0.7}, "Sr": {"effective_coordination_number": 5.61, "oxygen_bond_angstrom": 2.563, "share_of_its_oxygens_on_Si": 0.55, "share_of_its_oxygens_on_Hf": 0.48}}, "Si_O_Si_bridges": 42, "oxygens_on_one_Si": 12, "O_O_bonds": 0}, "structure_from_the_learned_potentials": {"cell_angstrom": [10.5, 10.5, 29.0], "elements": "Si Si Si O O O O O Si O O O O O O O O O Si O Si O O O Si O O O O O Si O Si O O Si Si O Si Si Si O O O Si O O O Si O O Si O Si Si O O O O O O O O Si O O O Si Si O Si Si Hf O O Hf Hf O Hf O O O O O O Hf O Hf O Hf Hf O O Hf Hf O O O O Hf O O Hf O O O O Hf Hf Hf O Hf O O O O O Hf O O O O O Hf O Hf Hf O Hf O O O Hf O Hf O O O O O Hf O O O O Sr Sr O O Sn Sr O O Sn Sr O O O O Sr Sr O", "tags": "101000110010010110110100101010110101100011110110011011010001100101011000122122212221121222221212122211121121112211112121112121221111222221211121111111111111111111", "positions_angstrom": [[5.924, 7.705, 11.364], [5.356, 6.507, 5.848], [6.879, 2.438, 10.129], [4.18, 5.397, 5.687], [1.628, 4.806, 5.615], [1.114, 8.47, 7.782], [4.966, 4.634, 12.712], [5.012, 7.55, 12.65], [8.049, 5.33, 6.06], [6.78, 2.412, 8.512], [0.483, 0.181, 12.488], [6.089, 2.103, 5.996], [2.906, 4.525, 7.911], [2.799, 9.532, 11.766], [0.042, 10.028, 5.983], [10.056, 2.382, 13.779], [2.776, 5.174, 14.181], [6.75, 5.894, 5.254], [3.057, 5.576, 9.122], [6.493, 6.102, 11.141], [1.043, 8.726, 6.19], [6.94, 8.997, 11.629], [2.514, 9.02, 5.63], [9.442, 9.755, 8.316], [0.759, 1.848, 9.383], [4.476, 9.098, 7.534], [5.328, 8.149, 9.845], [7.927, 3.803, 6.568], [0.397, 7.089, 14.022], [8.487, 1.21, 6.765], [9.362, 3.671, 10.573], [1.693, 0.768, 10.154], [0.017, 8.71, 8.94], [0.028, 4.244, 11.564], [3.513, 2.834, 5.974], [1.403, 10.096, 11.308], [9.93, 0.836, 13.553], [0.571, 7.324, 5.529], [4.574, 1.642, 6.347], [4.758, 7.742, 8.368], [5.419, 4.826, 11.143], [9.823, 2.19, 10.059], [7.907, 3.286, 11.108], [5.571, 3.263, 10.626], [0.358, 5.767, 5.968], [1.586, 3.201, 9.647], [0.563, 9.048, 10.399], [5.62, 6.753, 7.43], [9.351, 6.058, 8.494], [1.84, 5.618, 10.219], [9.083, 4.792, 9.454], [4.083, 9.208, 5.953], [4.309, 5.309, 10.098], [1.538, 4.191, 10.93], [9.804, 0.37, 7.187], [9.634, 7.392, 9.293], [4.896, 7.964, 5.229], [0.142, 5.61, 7.589], [4.504, 1.344, 7.952], [7.019, 0.856, 10.526], [2.591, 3.687, 12.03], [0.369, 1.413, 7.892], [4.37, 0.25, 5.529], [3.526, 4.081, 13.332], [9.456, 5.36, 5.233], [8.903, 5.844, 15.237], [3.315, 7.041, 8.534], [9.54, 7.289, 14.848], [7.133, 0.08, 12.002], [8.207, 6.273, 7.38], [3.06, 4.377, 6.288], [7.349, 2.369, 6.976], [6.4, 2.035, 17.918], [9.798, 5.086, 23.715], [6.301, 7.893, 23.771], [8.033, 10.052, 19.617], [1.052, 9.044, 23.34], [9.8, 10.336, 23.716], [8.049, 3.793, 23.344], [9.849, 3.675, 19.993], [1.05, 7.574, 21.949], [1.048, 5.049, 21.757], [2.799, 5.086, 23.711], [6.35, 0.98, 20.004], [3.968, 8.685, 18.519], [2.8, 1.21, 22.241], [2.686, 3.564, 20.053], [8.052, 9.043, 23.344], [6.297, 2.643, 23.772], [6.299, 1.207, 22.246], [1.049, 3.794, 23.339], [8.047, 2.322, 21.958], [6.34, 5.901, 20.082], [2.801, 6.46, 22.241], [6.381, 7.39, 18.409], [4.558, 10.299, 21.758], [2.71, 6.335, 20.061], [2.801, 7.896, 23.766], [4.555, 5.05, 21.759], [4.55, 3.794, 23.341], [2.791, 0.527, 19.936], [9.789, 8.922, 19.908], [0.918, 10.155, 19.642], [8.05, 7.573, 21.955], [5.308, 10.129, 15.026], [0.474, 0.643, 17.882], [8.049, 5.046, 21.761], [9.788, 7.505, 18.403], [2.728, 6.917, 17.938], [4.26, 9.336, 16.538], [4.552, 7.574, 21.953], [9.798, 1.208, 22.244], [10.106, 0.038, 14.999], [5.93, 8.076, 16.536], [7.899, 3.398, 18.36], [6.298, 8.867, 19.849], [8.049, 10.297, 21.761], [4.677, 10.174, 19.663], [6.299, 5.084, 23.718], [9.795, 0.961, 20.119], [1.26, 8.692, 18.244], [4.746, 6.257, 18.117], [1.048, 10.299, 21.757], [4.258, 4.828, 19.565], [9.803, 7.895, 23.767], [9.665, 2.291, 18.534], [4.554, 9.044, 23.342], [1.048, 2.323, 21.95], [8.196, 4.942, 19.683], [2.812, 4.864, 17.975], [4.943, 0.501, 17.789], [8.079, 8.744, 18.07], [6.301, 6.457, 22.245], [4.55, 2.324, 21.952], [9.799, 6.458, 22.243], [6.3, 10.334, 23.72], [2.801, 10.336, 23.71], [8.089, 6.256, 18.15], [2.798, 2.646, 23.765], [6.349, 2.176, 15.9], [1.148, 4.711, 19.471], [0.625, 3.361, 17.817], [9.8, 2.645, 23.768], [2.631, 0.09, 16.126], [3.814, 2.714, 14.19], [6.536, 6.549, 14.539], [0.297, 4.497, 14.6], [9.78, 6.228, 20.097], [10.05, 8.164, 16.302], [5.285, 1.462, 14.411], [2.813, 2.322, 17.77], [8.131, 0.851, 17.993], [0.768, 6.197, 17.984], [0.874, 9.752, 16.381], [2.667, 7.6, 13.479], [5.086, 3.273, 18.635], [5.827, 0.852, 12.633], [8.28, 8.137, 14.303], [2.94, 7.858, 16.1], [4.279, 0.281, 9.921], [7.783, 9.836, 15.841], [8.403, 0.376, 12.961]]}, "structure_after_r2SCAN": {"cell_angstrom": [10.5, 10.5, 29.0], "elements": "Si Si Si O O O O O Si O O O O O O O O O Si O Si O O O Si O O O O O Si O Si O O Si Si O Si Si Si O O O Si O O O Si O O Si O Si Si O O O O O O O O Si O O O Si Si O Si Si Hf O O Hf Hf O Hf O O O O O O Hf O Hf O Hf Hf O O Hf Hf O O O O Hf O O Hf O O O O Hf Hf Hf O Hf O O O O O Hf O O O O O Hf O Hf Hf O Hf O O O Hf O Hf O O O O O Hf O O O O Sr Sr O O Sn Sr O O Sn Sr O O O O Sr Sr O", "tags": "101000110010010110110100101010110101100011110110011011010001100101011000122122212221121222221212122211121121112211112121112121221111222221211121111111111111111111", "positions_angstrom": [[5.749, 7.577, 11.376], [5.356, 6.507, 5.848], [6.795, 2.394, 10.119], [4.18, 5.397, 5.687], [1.628, 4.806, 5.615], [1.114, 8.47, 7.782], [4.705, 4.42, 12.703], [4.622, 7.379, 12.456], [8.049, 5.33, 6.06], [6.78, 2.412, 8.512], [-0.076, 0.24, 12.231], [6.089, 2.103, 5.996], [2.906, 4.525, 7.911], [2.525, 9.848, 12.077], [0.042, 10.028, 5.983], [9.733, 2.182, 13.967], [2.364, 4.986, 13.935], [6.75, 5.894, 5.254], [3.017, 5.584, 9.115], [6.359, 5.961, 11.276], [1.043, 8.726, 6.19], [6.708, 8.9, 11.646], [2.514, 9.02, 5.63], [9.442, 9.755, 8.316], [0.605, 1.923, 9.368], [4.476, 9.098, 7.534], [5.316, 8.064, 9.831], [7.927, 3.803, 6.568], [-0.042, 7.129, 13.634], [8.487, 1.21, 6.765], [9.222, 3.684, 10.562], [1.542, 0.928, 10.234], [0.017, 8.71, 8.94], [-0.086, 4.219, 11.539], [3.513, 2.834, 5.974], [1.175, 10.254, 11.362], [9.496, 0.704, 13.504], [0.571, 7.324, 5.529], [4.574, 1.642, 6.347], [4.758, 7.742, 8.368], [5.267, 4.7, 11.17], [9.642, 2.211, 9.987], [7.777, 3.282, 11.112], [5.449, 3.161, 10.604], [0.358, 5.767, 5.968], [1.324, 3.342, 9.467], [0.694, 9.059, 10.346], [5.62, 6.753, 7.43], [9.351, 6.058, 8.494], [1.788, 5.669, 10.224], [8.988, 4.826, 9.457], [4.083, 9.208, 5.953], [4.244, 5.254, 10.083], [1.379, 4.212, 10.826], [9.804, 0.37, 7.187], [9.654, 7.388, 9.304], [4.896, 7.964, 5.229], [0.142, 5.61, 7.589], [4.504, 1.344, 7.952], [6.931, 0.804, 10.466], [2.482, 3.514, 11.749], [0.369, 1.413, 7.892], [4.37, 0.25, 5.529], [3.188, 3.88, 13.181], [9.456, 5.36, 5.233], [8.593, 5.465, 14.781], [3.315, 7.041, 8.534], [9.055, 6.961, 14.374], [6.793, -0.004, 11.9], [8.207, 6.273, 7.38], [3.06, 4.377, 6.288], [7.349, 2.369, 6.976], [5.687, 1.451, 17.438], [9.038, 4.46, 23.188], [5.542, 7.267, 23.244], [7.295, 9.451, 19.102], [0.292, 8.418, 22.813], [9.04, 9.71, 23.189], [7.289, 3.168, 22.817], [9.115, 3.062, 19.446], [0.29, 6.948, 21.422], [0.288, 4.424, 21.23], [2.039, 4.461, 23.184], [5.607, 0.386, 19.498], [3.328, 8.053, 18.025], [2.04, 0.585, 21.714], [1.914, 2.991, 19.502], [7.292, 8.417, 22.817], [5.537, 2.018, 23.244], [5.539, 0.581, 21.719], [0.29, 3.168, 22.812], [7.288, 1.697, 21.431], [5.58, 5.294, 19.548], [2.041, 5.834, 21.714], [5.597, 6.817, 17.94], [3.798, 9.674, 21.231], [1.944, 5.751, 19.518], [2.041, 7.271, 23.239], [3.795, 4.425, 21.232], [3.79, 3.168, 22.814], [2.068, -0.077, 19.439], [9.03, 8.323, 19.355], [0.185, 9.556, 19.144], [7.291, 6.947, 21.428], [4.632, 9.55, 14.489], [-0.144, 0.068, 17.418], [7.289, 4.421, 21.234], [9.008, 6.932, 17.849], [1.998, 6.364, 17.463], [3.637, 8.808, 16.054], [3.793, 6.949, 21.426], [9.038, 0.582, 21.717], [9.638, -0.406, 14.701], [5.196, 7.478, 16.039], [7.175, 2.806, 17.84], [5.566, 8.27, 19.397], [7.289, 9.672, 21.234], [3.953, 9.572, 19.17], [5.539, 4.458, 23.191], [9.032, 0.36, 19.598], [0.618, 8.081, 17.853], [3.982, 5.645, 17.574], [0.288, 9.674, 21.23], [3.502, 4.22, 19.02], [9.043, 7.27, 23.24], [8.956, 1.678, 17.988], [3.794, 8.418, 22.815], [0.288, 1.697, 21.423], [7.455, 4.343, 19.147], [2.03, 4.29, 17.414], [4.273, -0.12, 17.298], [7.279, 8.145, 17.559], [5.541, 5.832, 21.718], [3.791, 1.699, 21.425], [9.039, 5.833, 21.716], [5.54, 9.708, 23.193], [2.041, 9.711, 23.183], [7.315, 5.659, 17.609], [2.038, 2.021, 23.238], [5.644, 1.508, 15.455], [0.376, 4.138, 18.925], [-0.123, 2.813, 17.254], [9.04, 2.02, 23.242], [2.072, -0.319, 15.675], [3.287, 2.473, 14.01], [6.151, 5.943, 14.29], [0.074, 4.162, 15.012], [9.041, 5.614, 19.542], [9.37, 7.771, 15.91], [4.439, 0.9, 14.013], [2.073, 1.687, 17.28], [7.423, 0.261, 17.487], [0.011, 5.626, 17.38], [0.416, 9.112, 15.899], [2.208, 7.354, 12.958], [4.323, 2.672, 18.104], [5.339, 0.659, 12.287], [7.702, 7.67, 13.861], [2.044, 7.545, 15.666], [4.085, 0.351, 9.921], [7.191, 9.412, 15.324], [7.905, 0.376, 13.0]]}, "run_times": ["melt and quench of 2 cells with the learned potential PET-MAD, 64 runs (162 atoms): 2,131 to 4,715 s each on 4 vCPUs (AMD EPYC, Intel Xeon).", "r²SCAN relaxation, 127 runs (162 atoms): 116 to 2,075 s each on 16 vCPUs (AMD EPYC, Intel Xeon).", "HSE06 single point, 3 runs (162 atoms): 518 to 958 s each on 16 vCPUs (AMD EPYC)."]}